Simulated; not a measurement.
{"formula": "Nd3CuGeS7", "space_group": "P6_3", "property": "lattice thermal conductivity", "of": {"temperature_K": 600}, "method": {"name": "the phonons' Boltzmann equation with three-phonon, four-phonon and isotope scattering, and wave-like tunnelling between branches, on forces from r²SCAN", "program": "Our DFT code, phono3py 4.13 and FourPhonon 1.3, with our own scripts for the force constants", "known_error": "In our test of r²SCAN near 300 K on 7 crystals with such strongly damped phonons, it was typically a factor of 1.4 from the measured value, and mostly too low."}, "notes": ["The crystal is taken as perfectly ordered, and any mixing of its elements on one kind of site, as in a solid solution, would usually lower the conductivity, and greatly if their masses differ widely.", "The conductivity is a mean over directions, for the perfect lattice as it is at 0 K, whether or not that survives to this temperature.", "The force constants were fitted to the forces in 58 randomly displaced supercells, with Born charges found by perturbation theory in our DFT code with r²SCAN.", "The strongest bonds set the cubic forces' share, which says little of a loosely held atom.", "The carriers' medians are weighted by the heat that each mode carries, and that of the free path needn't be the product of the other two. These medians follow whichever modes still carry the heat, so more scattering can raise them.", "Branches are counted from the lowest at each wavevector.", "The phonons' mesh has 275 wavevectors, and a listed mode's share of the heat is that of all its equivalent wavevectors together. The modes nearest Γ also stand for the longer waves that the mesh misses, so their shares, and those of the lowest frequencies, depend on the mesh.", "Tunnelling between branches is in the conductivity, and is left out of the shares of the heat and of the medians.", "The 4f levels of Nd, which scatter phonons and hold heat in a real crystal, are left out.", "An element's sites are numbered in the order in which the structure lists them.", "Wavevectors q are in the reciprocal axes of the conventional cell.", "Our tests of these vibrations against measurement had no crystal with a partly filled 4f shell in the core.", "The remaining notes are on the crystal's structure and ground state.", "Nd is calculated as trivalent, with its 4f electrons held in the core, so their moment and levels are left out. Its PAW file is pslibrary's, regenerated with an added f projector that was set by agreement with VASP.", "r²SCAN puts Cu's and Ag's filled d levels too high, so such a compound's gap is typically 0.6 to 1.1 eV too narrow, and can close."], "caution": "Some of these results are doubtful; see the notes after them.", "values": {"conductivity_W_per_m_K": 1.3, "conductivity_by_axis_W_per_m_K": {"a": 1.2, "b": 1.2, "c": 1.5}, "isotopically_pure_conductivity_W_per_m_K": 1.3, "conductivity_in_100_nm_grains_W_per_m_K": 0.99, "conductivity_by_axis_within_one_100_nm_grain_W_per_m_K": {"a": 0.91, "b": 0.91, "c": 1.2}, "frequency_below_which_heat_is_carried_in_100_nm_grains_cm-1": {"50%": 43, "90%": 95}, "percent_of_heat_by_the_lowest_three_branches_in_100_nm_grains": 76, "lattice_thermal_diffusivity_mm2_per_s": 0.69, "isochoric_heat_capacity_MJ_per_m3_K": 1.84, "heat_carriers": {"median_free_path_nm": 25, "median_speed_km_per_s": 2.5, "median_lifetime_ps": 8.5, "percent_of_heat_capacity_that_carries_half_the_heat": 0.39}, "frequency_below_which_heat_is_carried_cm-1": {"50%": 39, "90%": 75}, "percent_of_heat_by_frequency_cm-1": {"0 to 40": 52, "40 to 60": 28, "60 to 80": 11, "80 to 100": 2, "100 to 120": 3, "over 120": 4}, "percent_of_heat_by_branch": {"1": 26, "2": 30, "3": 26, "4": 3, "5": 3, "6": 2, "7 to 72": 10}, "modes_that_carry_the_most_heat": [{"branch": 3, "at": "q = (1/5, 0, 1/11)", "equivalent_wavevectors": 12, "frequency_cm-1": 44, "speed_km_per_s": 4.4, "lifetime_ps": 8.5, "percent_of_heat": 8.5}, {"branch": 3, "at": "q = (1/5, 0, 0)", "equivalent_wavevectors": 6, "frequency_cm-1": 37, "speed_km_per_s": 4.4, "lifetime_ps": 13, "percent_of_heat": 8.2}, {"branch": 2, "at": "q = (1/5, 0, 0)", "equivalent_wavevectors": 6, "frequency_cm-1": 21, "speed_km_per_s": 2.6, "lifetime_ps": 26, "percent_of_heat": 6.0}, {"branch": 2, "at": "q = (1/5, 0, 1/11)", "equivalent_wavevectors": 12, "frequency_cm-1": 25, "speed_km_per_s": 2.6, "lifetime_ps": 16, "percent_of_heat": 5.8}, {"branch": 1, "at": "q = (1/5, 0, 0)", "equivalent_wavevectors": 6, "frequency_cm-1": 21, "speed_km_per_s": 2.7, "lifetime_ps": 22, "percent_of_heat": 5.2}, {"branch": 1, "at": "q = (1/5, 0, 1/11)", "equivalent_wavevectors": 12, "frequency_cm-1": 23, "speed_km_per_s": 2.4, "lifetime_ps": 15, "percent_of_heat": 4.6}, {"branch": 3, "at": "q = (0, 0, 1/11)", "equivalent_wavevectors": 2, "frequency_cm-1": 23, "speed_km_per_s": 4.4, "lifetime_ps": 25, "percent_of_heat": 3.6}, {"branch": 2, "at": "q = (1/5, 0, 2/11)", "equivalent_wavevectors": 12, "frequency_cm-1": 34, "speed_km_per_s": 2.5, "lifetime_ps": 10, "percent_of_heat": 2.5}], "heat_capacity_weighted_anharmonic_linewidth_percent_of_frequency": 4.2, "that_linewidth_without_four_phonon_scattering_percent": 2.3, "cubic_forces_at_classical_thermal_displacements_percent_of_harmonic": 24, "four_phonon_percent_of_heat_carrying_phonons_scattering": 9, "tunnelling_percent_of_conductivity": 16}, "structure": {"cell": {"a": 10.191, "c": 5.857}, "sites": [["Nd", "6c", 0.1276, 0.3567, 0], ["Cu", "2a", 0, 0, 0.4686], ["Ge", "2b", "1/3", "2/3", 0.5832], ["S", "2b", "1/3", "2/3", 0.2106], ["S", "6c", 0.0905, 0.2514, 0.4795], ["S", "6c", 0.1051, 0.5838, 0.7354]], "relaxed_in": "r²SCAN", "starting_structure": "a calculated one from the Materials Project"}, "ground_state": {"method": "r²SCAN", "program": "our DFT code", "energy_above_hull_meV_per_atom": 0, "magnetic_order_without_4f_moments": "none"}, "notes_on_the_results": {"notes": ["The conductivity would be 10% higher without four-phonon scattering, and unchanged in the relaxation-time approximation.", "Our own correction for the longest sound waves, which phono3py's mesh samples poorly, gives 15% of the conductivity.", "The grains' walls are taken to scatter every phonon. The conductivity in grains includes 0.21 W/(m K) of tunnelling, which was calculated again with the walls' scattering added to the modes' widths. The values by axis within one grain include tunnelling.", "Tunnelling isn't calculated again for the mean values without four-phonon scattering and with one isotope of each element, but is held at 0.21 W/(m K).", "By the fitted force constants, the lowest optical mode at Γ is 52 cm⁻¹, moving the atoms mostly perpendicular to c, with 78% of its kinetic energy on Nd and 15% on S (11% on S2); and the lowest mode of the waves that double the cell, at M, is 44 cm⁻¹, moving the atoms mostly perpendicular to c, with 64% of its kinetic energy on Nd and 22% on S (13% on S2). A mode can be low because its atoms are heavy, so these shares needn't show which atom is held most loosely.", "At 600 K its phonons are strongly damped. Heat then also shifts their frequencies, which is left out, and can change the value by a third or more.", "A separate calculation of its harmonic spectrum, by frozen waves, found no imaginary mode at its own wavevectors."]}, "run_times": {"this_property": ["Drawing of randomly displaced supercells: 2 s on 4 vCPUs (AMD EPYC).", "Our DFT code, r²SCAN single point, 62 runs: from 10 s (72 atoms, 3 k-points) to 2.2 min (120 atoms, 9 k-points) on 16 vCPUs, summing to 44 min.", "Our DFT code, r²SCAN DFPT permittivity and Born charges with their ground state (24 atoms, 45 k-points, 288-point k-mesh for the field's response in a reduced basis): 11 min on 16 vCPUs (Intel Xeon).", "phono3py and FourPhonon, phonon Boltzmann transport with three-phonon scattering and randomly sampled four-phonon processes, after a fit of force constants to given forces (24 atoms, 275 three-phonon q-points): 13 min on 16 vCPUs (AMD EPYC).", "Together these used 18 vCPU-hours."]}}